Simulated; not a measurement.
{"material": "amorphous Al₀.₉Zr₀.₁O₁.₃₃N₀.₁₅ on SiGe", "family": "amorphous insulators on silicon, germanium and other cubic channels", "design": {"channel": "SiGe", "host": "Al", "guest": "Zr", "share": 0.1, "nitrogen": 0.1}, "what": "one cell of amorphous Al₀.₉Zr₀.₁O₁.₃₃N₀.₁₅", "formula": "Al45Zr5N7O67", "method": "Quenched from the melt with the learned potential PET-MAD, which also gave the vibrations, and relaxed with its cell in r²SCAN (our DFT code). The gap with vibrations is from one snapshot, so its difference from the gap at rest is noisy. A gap is at Γ. It passes over one filled level for every 20 anions, and up to as many empty ones that are spread over fewer than ten atoms. Our DFT code is version 0.2.0, and VASP is version 6.6.1, in our patched build r10. PET-MAD gives forces in two ways, as the gradient of its energy and by a quicker direct prediction, which needn't agree with it. This cell was quenched with the gradient, and the glasses in the method's own check against measurements with the direct forces. The optical permittivity is from r²SCAN in VASP.", "check_against_measurements": {"summary": "This method failed its check, against internal photoemission from one group on 12 channels and photoemission from seven groups on silicon. Between channels, a change in the insulator's conduction edge over the channel's valence edge was 0.68 eV off (root mean square), where 0.5 was allowed and predicting no change gives 0.70. A change of insulator was 0.69 eV off for electrons, against 0.64, and 0.87 for holes, against 0.92. Without silica, both were about twice as far off as predicting no change. Against internal photoemission, the conduction edges of insulators other than silica lay 0.5 eV too low on silicon, on average, and 0.5 eV too high on germanium. Barriers for holes were 0.7 eV too high on average, and Al₂O₃'s and HfO₂'s on silicon 0.9 to 2.3 eV too high. Nine of the alloy channels weren't compared, SiGe among them. The channel's gap, which the barrier for electrons subtracts, is unchecked, as are the density, the permittivity and the bonds.", "properties": {}}, "caveats": ["By our own rule, a cell is partly crystallised if its cations' strongest Bragg peak is over half a perfect crystal's. Glassy ones have 0.15 to 0.4 of it, and some lie between.", "The hybrid's gaps of these glasses can miss those of real films by about 2 eV either way. Silica's is 9.9 eV against a measured 8.9 (Afanas'ev and Stesmans, 2000)."], "quench_ps": 14.1, "partly_crystallised": false, "density_g_cm3": 3.277, "optical_permittivity_zz": 3.064, "gap_ev": {"r2scan": 3.973, "hse06": 4.893, "dielectric_dependent_pbe0": 6.312, "dielectric_dependent_pbe0_with_vibrations": 5.951}, "cations": {"Al": {"anions_around": 4.533, "median_bond_angstrom": 1.825}, "Zr": {"anions_around": 6.2, "median_bond_angstrom": 2.145}}, "largest_force_left_ev_angstrom": 0.024, "structure_from_learned_potential": {"lattice_angstrom": [[11.349, 0.0, 0.0], [0.0, 11.349, 0.0], [0.0, 0.0, 11.349]], "sites_fractional": [["O", 0.7127, 0.8461, 0.5592], ["O", 0.2465, 0.2855, 0.1765], ["Zr", 0.7686, 0.9045, 0.9013], ["O", 0.4683, 0.4844, 0.3841], ["Al", 0.5481, 0.4834, 0.117], ["O", 0.1348, 0.5142, 0.6089], ["O", 0.0814, 0.18, 0.0161], ["Al", 0.4781, 0.468, 0.6322], ["Al", 0.1557, 0.0138, 0.7048], ["O", 0.0023, 0.7763, 0.9582], ["O", 0.0333, 0.2821, 0.2877], ["O", 0.1539, 0.5419, 0.8354], ["Al", 0.5812, 0.5874, 0.3509], ["Al", 0.0554, 0.997, 0.267], ["O", 0.8383, 0.963, 0.0611], ["Al", 0.6668, 0.992, 0.5336], ["O", 0.2179, 0.0871, 0.8274], ["Zr", 0.8854, 0.7973, 0.1293], ["O", 0.2376, 0.3007, 0.6926], ["Al", 0.3639, 0.0681, 0.765], ["O", 0.1774, 0.6974, 0.1226], ["O", 0.8962, 0.0565, 0.8688], ["O", 0.9677, 0.1082, 0.1768], ["Al", 0.032, 0.508, 0.7397], ["O", 0.7329, 0.5361, 0.3447], ["O", 0.7948, 0.0655, 0.5899], ["Al", 0.3168, 0.5339, 0.3976], ["O", 0.8888, 0.6841, 0.4921], ["N", 0.3398, 0.696, 0.8326], ["N", 0.3508, 0.1194, 0.0475], ["O", 0.4603, 0.7712, 0.0314], ["Al", 0.2834, 0.4298, 0.129], ["Al", 0.0044, 0.2545, 0.6917], ["O", 0.6027, 0.0493, 0.4031], ["O", 0.186, 0.0666, 0.2168], ["O", 0.8289, 0.2446, 0.9987], ["Al", 0.9243, 0.1066, 0.0182], ["Al", 0.1016, 0.5712, 0.1723], ["O", 0.409, 0.1916, 0.346], ["O", 0.0503, 0.3079, 0.5471], ["Al", 0.6359, 0.703, 0.5942], ["O", 0.6812, 0.4031, 0.1585], ["Al", 0.4967, 0.1687, 0.9805], ["Zr", 0.3581, 0.7, 0.1752], ["O", 0.5306, 0.0049, 0.6135], ["O", 0.8784, 0.7871, 0.3069], ["Al", 0.2242, 0.1716, 0.9566], ["O", 0.3505, 0.9212, 0.4201], ["Al", 0.1305, 0.4165, 0.923], ["O", 0.5118, 0.7745, 0.6529], ["Al", 0.5564, 0.9015, 0.7471], ["O", 0.7435, 0.4326, 0.8141], ["Al", 0.8533, 0.3242, 0.8615], ["Al", 0.1248, 0.8165, 0.0446], ["O", 0.4629, 0.3249, 0.5741], ["O", 0.2586, 0.3241, 0.9241], ["O", 0.9524, 0.615, 0.1931], ["N", 0.5691, 0.5532, 0.9694], ["O", 0.8737, 0.8502, 0.7639], ["Al", 0.2917, 0.9898, 0.1255], ["Al", 0.7639, 0.5185, 0.6813], ["O", 0.6021, 0.2981, 0.3664], ["O", 0.8441, 0.3111, 0.3935], ["O", 0.7615, 0.6722, 0.6844], ["O", 0.3705, 0.5776, 0.5792], ["Al", 0.8466, 0.7885, 0.6189], ["Al", 0.8748, 0.6141, 0.3379], ["O", 0.6002, 0.2913, 0.9531], ["N", 0.5582, 0.1652, 0.1366], ["O", 0.9855, 0.5104, 0.3983], ["Al", 0.7946, 0.0951, 0.7501], ["Zr", 0.4141, 0.0563, 0.4817], ["O", 0.2419, 0.5311, 0.2523], ["Al", 0.8987, 0.1879, 0.2954], ["Al", 0.2301, 0.8095, 0.4279], ["Al", 0.4103, 0.5684, 0.9031], ["N", 0.668, 0.0167, 0.8079], ["O", 0.5292, 0.6143, 0.207], ["O", 0.9538, 0.0704, 0.3876], ["O", 0.9534, 0.8863, 0.5501], ["Zr", 0.2286, 0.6733, 0.7031], ["O", 0.123, 0.4534, 0.0733], ["O", 0.423, 0.9402, 0.8249], ["Al", 0.366, 0.8282, 0.9165], ["Al", 0.0122, 0.5913, 0.5344], ["O", 0.1361, 0.8673, 0.7514], ["Al", 0.6002, 0.711, 0.9829], ["Al", 0.6117, 0.1572, 0.2895], ["O", 0.1061, 0.6994, 0.4573], ["O", 0.8484, 0.2388, 0.7285], ["O", 0.3363, 0.6931, 0.3774], ["Al", 0.4547, 0.331, 0.4208], ["O", 0.3429, 0.5508, 0.0436], ["N", 0.4516, 0.4463, 0.7933], ["O", 0.2826, 0.7882, 0.5771], ["O", 0.7576, 0.1994, 0.2304], ["O", 0.2933, 0.0499, 0.6251], ["O", 0.4341, 0.1892, 0.8275], ["O", 0.0352, 0.0988, 0.649], ["O", 0.3362, 0.8665, 0.2042], ["Al", 0.6913, 0.2583, 0.0881], ["Al", 0.7249, 0.3738, 0.3114], ["Al", 0.3965, 0.2225, 0.1813], ["O", 0.7378, 0.7548, 0.043], ["Al", 0.3516, 0.3207, 0.7922], ["O", 0.6218, 0.5289, 0.6118], ["O", 0.6195, 0.8006, 0.8571], ["O", 0.4358, 0.3779, 0.1511], ["O", 0.5614, 0.6976, 0.4536], ["N", 0.0081, 0.3645, 0.8241], ["O", 0.91, 0.4921, 0.6352], ["O", 0.0232, 0.6717, 0.708], ["Al", 0.9391, 0.038, 0.5375], ["Al", 0.1949, 0.3728, 0.5689], ["O", 0.2739, 0.3907, 0.4414], ["O", 0.1086, 0.8965, 0.3741], ["Al", 0.0108, 0.7956, 0.804], ["Al", 0.9902, 0.803, 0.4244], ["Al", 0.596, 0.4261, 0.8738], ["Al", 0.9883, 0.3594, 0.4136], ["Al", 0.1135, 0.2058, 0.1747], ["Al", 0.421, 0.7266, 0.5294], ["O", 0.2455, 0.8976, 0.9968], ["O", 0.0414, 0.8894, 0.1518]]}, "structure_after_r2scan": {"lattice_angstrom": [[11.229, 0.184, 0.275], [0.184, 11.67, 0.086], [0.275, 0.086, 10.992]], "sites_fractional": [["O", 0.6848, 0.8717, 0.6074], ["O", 0.2501, 0.2762, 0.1709], ["Zr", 0.7532, 0.9206, 0.9176], ["O", 0.4771, 0.4837, 0.4012], ["Al", 0.538, 0.4812, 0.1077], ["O", 0.1376, 0.5158, 0.5871], ["O", 0.0913, 0.1703, 0.0122], ["Al", 0.4731, 0.4669, 0.6225], ["Al", 0.1665, 0.0102, 0.7029], ["O", 0.0045, 0.7813, 0.9676], ["O", 0.0282, 0.2824, 0.2828], ["O", 0.1854, 0.5268, 0.8182], ["Al", 0.5824, 0.5825, 0.3446], ["Al", 0.0438, 0.0002, 0.2754], ["O", 0.8303, 0.963, 0.0749], ["Al", 0.6701, 0.0168, 0.5576], ["O", 0.2342, 0.0801, 0.8198], ["Zr", 0.8768, 0.7993, 0.1295], ["O", 0.218, 0.2907, 0.6866], ["Al", 0.3862, 0.0612, 0.7449], ["O", 0.1761, 0.6908, 0.1183], ["O", 0.9033, 0.0454, 0.8736], ["O", 0.9639, 0.1084, 0.1798], ["Al", 0.0473, 0.5133, 0.738], ["O", 0.7337, 0.5323, 0.338], ["O", 0.7936, 0.0768, 0.62], ["Al", 0.3214, 0.5359, 0.4113], ["O", 0.8822, 0.6878, 0.5016], ["N", 0.3349, 0.6995, 0.8384], ["N", 0.3652, 0.1012, 0.0488], ["O", 0.4548, 0.7745, 0.0378], ["Al", 0.2827, 0.423, 0.1428], ["Al", 0.0375, 0.2548, 0.6973], ["O", 0.6202, 0.0647, 0.4164], ["O", 0.1802, 0.0652, 0.2278], ["O", 0.8348, 0.2444, 0.9941], ["Al", 0.9302, 0.1073, 0.0195], ["Al", 0.0985, 0.5708, 0.1753], ["O", 0.4164, 0.1845, 0.3434], ["O", 0.0507, 0.3123, 0.5408], ["Al", 0.6142, 0.6765, 0.5939], ["O", 0.6756, 0.406, 0.151], ["Al", 0.5312, 0.1464, 0.9559], ["Zr", 0.3522, 0.6893, 0.1723], ["O", 0.5243, 0.0244, 0.6334], ["O", 0.8612, 0.7835, 0.312], ["Al", 0.2435, 0.1621, 0.9514], ["O", 0.4353, 0.9004, 0.4136], ["Al", 0.1462, 0.4131, 0.9203], ["O", 0.4903, 0.7638, 0.6402], ["Al", 0.5508, 0.877, 0.7239], ["O", 0.7474, 0.4327, 0.8107], ["Al", 0.8655, 0.3363, 0.8627], ["Al", 0.1229, 0.8179, 0.0562], ["O", 0.4448, 0.3225, 0.5855], ["O", 0.2667, 0.3112, 0.9147], ["O", 0.9479, 0.6211, 0.1863], ["N", 0.5665, 0.5586, 0.9548], ["O", 0.8625, 0.8379, 0.781], ["Al", 0.2881, 0.9829, 0.1369], ["Al", 0.7673, 0.5219, 0.6805], ["O", 0.5975, 0.2993, 0.3703], ["O", 0.8365, 0.3162, 0.402], ["O", 0.7384, 0.671, 0.6853], ["O", 0.3599, 0.5727, 0.577], ["Al", 0.8221, 0.7928, 0.6345], ["Al", 0.8674, 0.6171, 0.3351], ["O", 0.5987, 0.297, 0.9475], ["N", 0.5692, 0.1636, 0.1318], ["O", 0.9785, 0.5107, 0.39], ["Al", 0.7967, 0.1175, 0.7797], ["Zr", 0.4277, 0.0498, 0.4695], ["O", 0.2379, 0.5307, 0.2622], ["Al", 0.8951, 0.1936, 0.3021], ["Al", 0.2141, 0.801, 0.3934], ["Al", 0.4017, 0.5643, 0.896], ["N", 0.6608, 0.0633, 0.8664], ["O", 0.5227, 0.6064, 0.2023], ["O", 0.9419, 0.0774, 0.3983], ["O", 0.9228, 0.8894, 0.5541], ["Zr", 0.2398, 0.6785, 0.6951], ["O", 0.1313, 0.4545, 0.0758], ["O", 0.4235, 0.9298, 0.8142], ["Al", 0.3631, 0.8296, 0.9162], ["Al", 0.011, 0.5915, 0.5231], ["O", 0.1347, 0.8702, 0.7484], ["Al", 0.5982, 0.7111, 0.9762], ["Al", 0.6141, 0.1646, 0.2901], ["O", 0.0944, 0.6976, 0.4263], ["O", 0.8757, 0.2409, 0.7397], ["O", 0.3445, 0.6859, 0.3664], ["Al", 0.4462, 0.3289, 0.42], ["O", 0.3509, 0.54, 0.0506], ["N", 0.4468, 0.4432, 0.7888], ["O", 0.2715, 0.7928, 0.5459], ["O", 0.7599, 0.2171, 0.2309], ["O", 0.3, 0.0412, 0.6074], ["O", 0.4393, 0.1833, 0.8126], ["O", 0.0478, 0.0974, 0.6467], ["O", 0.2881, 0.8538, 0.2363], ["Al", 0.6902, 0.2642, 0.081], ["Al", 0.722, 0.3719, 0.3066], ["Al", 0.4061, 0.2146, 0.1677], ["O", 0.7263, 0.7627, 0.0457], ["Al", 0.3579, 0.3114, 0.7677], ["O", 0.6223, 0.5197, 0.6076], ["O", 0.6183, 0.8121, 0.8526], ["O", 0.4359, 0.3733, 0.1651], ["O", 0.5732, 0.6975, 0.442], ["N", 0.0183, 0.3782, 0.8288], ["O", 0.918, 0.5073, 0.639], ["O", 0.041, 0.6721, 0.7209], ["Al", 0.9387, 0.0393, 0.5532], ["Al", 0.1929, 0.3718, 0.5571], ["O", 0.2869, 0.3847, 0.4304], ["O", 0.0921, 0.9047, 0.3911], ["Al", 0.0102, 0.7989, 0.8077], ["Al", 0.9729, 0.8055, 0.4272], ["Al", 0.5929, 0.4266, 0.8648], ["Al", 0.98, 0.3629, 0.4114], ["Al", 0.1162, 0.2009, 0.173], ["Al", 0.4251, 0.765, 0.4899], ["O", 0.2446, 0.8973, 0.0072], ["O", 0.0328, 0.8877, 0.1668]]}, "run_times": ["r²SCAN and HSE06 on the channel's crystal in our DFT code (8 atoms): 40 s on 16 vCPUs (AMD EPYC).", "melt and quench of the insulator on the channel with PET-MAD, 10 runs (247 atoms): 675 to 2,429 s each on 16 vCPUs (AMD EPYC, Intel Xeon).", "r²SCAN relaxation of the stack in our DFT code, 10 runs (247 atoms): 156 to 357 s each on 16 vCPUs (AMD EPYC, Intel Xeon).", "melt, quench and vibrations of the glass with PET-MAD, on its energy's gradient, 6 runs (124 atoms): 4,601 to 4,819 s each on 4 vCPUs (AMD EPYC).", "r²SCAN relaxation of the glass in our DFT code, 6 runs (124 atoms): 85 to 219 s each on 16 vCPUs (AMD EPYC, Intel Xeon).", "levels of the glass in our DFT code, once with HSE06 and twice with dielectric-dependent PBE0, 6 runs (124 atoms): 155 to 206 s each on 16 vCPUs (AMD EPYC)."]}